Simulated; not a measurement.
{"formula": "RuP2", "space_group": "Pnnm", "property": "relaxed structure and ground state", "method": {"name": "rVV10", "program": "VASP 6.6.1", "in_general": "The crystal is relaxed with density functional theory in VASP, a plane-wave PAW code, using rVV10, a nonlocal van der Waals functional, with spin. DFT starts from a learned potential's guess (PET-MAD or PET-OMat) where that lies near the starting structure, and from the starting structure too where the guess goes far. A few collinear magnetic orders are tried wherever a moment survives, and the relaxation keeps the starting symmetry unless such an order lowers it. All this is at 0 K, for perfectly ordered crystals, without zero-point energy, spin–orbit coupling or a Hubbard U. VASP gives the energies, forces and stresses, and our own optimiser moves the atoms and the cell, with the stress corrected for the finite cutoff."}, "values": {"volume_Å3_per_atom": 15.2, "density_g_per_cm3": 5.94, "formation_energy_eV_per_atom": -0.549, "band_gap_eV": 0.5, "least_direct_gap_eV": 0.92, "magnetic_order": "none"}, "structure": {"cell": {"a": 5.181, "b": 5.981, "c": 2.943}, "sites": [["Ru", "2a", 0, 0, 0], ["P", "4g", 0.162, 0.3736, 0]], "relaxed_in": "rVV10", "starting_structure": "a measured one from the Crystallography Open Database", "before_relaxation": {"space_group": "Pnnm", "cell": {"a": 5.117, "b": 5.892, "c": 2.871}, "sites": [["Ru", "2a", 0, 0, 0], ["P", "4g", 0.1617, 0.3727, 0]]}}, "measured": ["Measured at an unlisted temperature: a = 5.117 Å, b = 5.892 Å and c = 2.871 Å (Acta Chemica Scandinavica A 31, 253, 1977; COD 9009913). The relaxed volume is 5.4% larger. In the measured cell, the relaxed fractional coordinates put every atom within 0.01 Å of its measured place."], "notes_on_the_results": {"notes": ["Relaxed RuP₂: space group Pnnm, 6 atoms in the primitive cell, 15.20 Å³ per atom, 5.94 g/cm³", "Neighbours: Ru has 6 P (2 at 2.39 and 4 at 2.41 Å) and 2 Ru at 2.94 Å [RuP₆ octahedron, angles 75 to 105°]. P has 1 P at 2.26 Å and 3 Ru (1 at 2.39 and 2 at 2.41 Å).", "Formation energy: −0.549 eV per atom, from hcp Ru (space group P6_3/mmc) and black P (space group Cmce; measured enthalpies start from red P or else from white P, which lies higher).", "Magnetism: no moments survive from a start with parallel spins.", "Band gap (rVV10): 0.50 eV, indirect, from a point near k = (0.5, 0.5, 0.14) to a point near k = (0, 0, 0.22). The least direct gap is 0.92 eV, at a point near k = (0, 0.26, 0.24). Here k is in the reciprocal axes of the conventional cell."]}, "run_times": {"this_calculation": ["VASP, rVV10 single point, 3 runs (6 atoms): from 28 s (54 k-points, spin-polarised, light settings) to 31 s (256 k-points) on 16 vCPUs, summing to 88 s.", "The learned potential PET-OMat, finite-difference Hessian to precondition DFT's relaxation (6 atoms): 10 s on 4 vCPUs (AMD EPYC).", "VASP, rVV10 relaxation (6 atoms, 108 k-points, 4 steps): 86 s on 16 vCPUs (AMD EPYC).", "VASP, rVV10 single point with band energies (6 atoms, 224 k-points, bands at 302 k-points): 69 s on 16 vCPUs (Intel Xeon).", "Together these used 65 vCPU-minutes."]}}